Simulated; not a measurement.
{"what": "The passage of one Mn atom through monolayer 1H-WSe₂ with O in place of one Se of the upper face.", "series": ["Metals through monolayer 1H-WSe₂ with O in place of one Se of the upper face (the metal changes)", "Mn through openings in monolayer 1H-WSe₂ (the opening changes)", "Mn through sheets with O in place of one chalcogen of the upper face (the sheet changes)"], "method": "Plane-wave PAW DFT in our DFT code, with a smooth cutoff about 540 eV, Gaussian smearing of 0.01 eV, a dipole correction and a search for lower electronic states at each minimum and top. Structures, and every value that names no other method, are from r²SCAN+rVV10 on Γ alone, at its own lattice constant. The values of HSE06+rVV10, rev-vdW-DF2, RPBE are single points at those structures, and not their own minima or saddles. HSE06's rVV10 has our DFT code's own fitted damping. RPBE has no dispersion. Each value under energies includes the change that r²SCAN+rVV10 gave on a Γ-centred 3×3 k-mesh. The periodic cell is neutral, with one guest, and the sheet free-standing, with no substrate, metal film or field. Energies are static, with no zero-point or thermal terms, and with collinear spin and no spin–orbit coupling.", "search": "The learned potential PET-MAD-S 1.6 proposed the structures: it dropped the atom on up to ten spots of each face (or of one, where they're alike) and put it at 16 random places in the sheet, all within 2.5 Å of the defect's middle, and relaxed 14 ways through, of which 3 had their minima relaxed in DFT. The minima and tops given here were then relaxed in r²SCAN+rVV10, with every atom free and the cell fixed, the tops by a climbing elastic band. The atom was also dropped into the widest channel in r²SCAN+rVV10 itself. The path is the lowest over all those hops, which may be joined through copies by symmetry. Hops that looked far lower than the highest weren't climbed. No path was tried on which the atom stays behind in place of one of the sheet's, so a lower route may exist. The landings and the path were chosen on the coarser k-mesh. In choosing the deepest minimum, one more within 0.15 eV of the lowest was also compared on the finer one.", "lab_check": "The barriers are unchecked, as we found no measured one for a metal's passage through a known opening. Against related measurements, mostly on supported sheets or bulk crystals, r²SCAN+rVV10 missed two of our marks. Taking a top under the free atom's energy plus 0.3 eV as passable, it gave 4 of 5 reported outcomes (3 of them inferred with DFT's help), but not the only one that was blocked, Au at bilayer silica. For K on graphene it gave a binding 46% (0.46 eV) stronger, and a height just over 7% lower, than those on graphite, against marks of 25% and 7%. It met our marks on 6 bond lengths in graphene's holes (1.2% off on average; 4 are EXAFS fits of N-doped carbon powders) and on adatoms' sites and magnetism (5 of 6 right, but not Co's site).", "known_errors": "The search can miss a lower path or minimum. A second one, with other random starts and twice the effort, moved 5 of 58 random cases' barriers by over 0.1 eV: one down by 0.4 eV (53%), and four up by 8 to 14%. Another learned potential led DFT to a barrier over 0.1 eV lower in 2 of 27 (by 4 to 5%), and to such a deeper minimum in 1 of 28 (by 7% of its binding). Cells about twice as large moved 10 barriers by 0.05 eV on average (1.5% of their mean, but 45% of the smallest), and their binding energies by up to 7%, though the cases that depend most on the k-mesh weren't among them. In 4 cases VASP, on the same structures, differed by up to 0.02 eV in the barrier (at most 8%) and up to 0.13 eV in the binding energy (29% of that one).", "definitions": "A minimum counts if the guest has pulled none of the sheet's atoms from its place and lies within 3.3 Å of the defect's axis, or else only where no other was found. A landing is the lowest such one that an atom dropped from that side relaxed into, which can lie within the sheet, or at which the proposed paths stopped at over 2.2 Å from the middle on that side, if the way from there has the same top. A barrier is the path's top over that landing, so it leaves out the energy to get away again afterwards. The binding energy is the free atom's and the empty sheet's, less that of the deepest minimum that counts, which needn't lie on the path. A height is over the sheet's middle plane, as that lies about the atom. The solid metal is Mn started in its antiferromagnetic γ form, which in r²SCAN+rVV10 slides to bcc.", "empty_sheet": {"cell": "W27Se53O1", "unstrained_lattice_constant_A": 3.299, "faces_are_alike": false, "widest_straight_channel_radius_to_the_nuclei_A": 1.84, "cell_moment_muB": {"r²SCAN+rVV10": 0.0, "HSE06+rVV10": 0.0, "rev-vdW-DF2": 0.0, "RPBE": 0.0}, "highest_filled_and_lowest_empty_level_from_the_upper_vacuum_eV": {"r²SCAN+rVV10": [-5.39, -3.72], "HSE06+rVV10": [-5.61, -3.57]}, "about": "This is the lowest form that was found from starts near the plain cut. One whose atoms have hopped to other sites could be lower.", "largest_move_as_the_opening_relaxed_A": 0.24}, "free_atom_moment_muB": {"r²SCAN+rVV10": 5.0, "HSE06+rVV10": 5.0, "rev-vdW-DF2": 5.0, "RPBE": 5.0}, "outcome": "In r²SCAN+rVV10 the cell's moment is 5 μB at the upper landing and 3 at the top, so the barrier assumes that the spin changes freely on the way.", "energies": {"barrier_from_above_eV": {"r²SCAN+rVV10": 1.98, "HSE06+rVV10": 2.63, "rev-vdW-DF2": 1.33, "RPBE": 1.72}, "barrier_from_below_eV": {"r²SCAN+rVV10": 1.36, "HSE06+rVV10": 1.97, "rev-vdW-DF2": 0.71, "RPBE": 1.23}, "binding_energy_eV": {"r²SCAN+rVV10": 1.13, "HSE06+rVV10": 0.91, "rev-vdW-DF2": 0.99, "RPBE": 0.43}, "top_over_the_free_atom_eV": {"r²SCAN+rVV10": 0.85, "HSE06+rVV10": 1.72, "rev-vdW-DF2": 0.34, "RPBE": 1.28}, "deepest_minimum_over_the_solid_metal_eV": {"r²SCAN+rVV10": 2.32}, "top_over_the_solid_metal_eV": {"r²SCAN+rVV10": 4.31}, "deepest_minimum_over_an_adatom_on_the_perfect_sheet_eV": {"r²SCAN+rVV10": -0.62, "HSE06+rVV10": -0.64, "rev-vdW-DF2": -0.63, "RPBE": -0.52}, "top_over_an_adatom_on_the_perfect_sheet_eV": {"r²SCAN+rVV10": 1.36, "HSE06+rVV10": 1.99, "rev-vdW-DF2": 0.7, "RPBE": 1.2}}, "agreement": {"barrier_from_above": "The 4 functionals span 1.30 eV (66% of r²SCAN+rVV10's value), and agree on the sign.", "binding_energy": "The 4 functionals span 0.70 eV (62% of r²SCAN+rVV10's value), and agree on the sign.", "top_over_the_free_atom": "The 4 functionals span 1.38 eV (162% of r²SCAN+rVV10's value), and agree on the sign."}, "rates": {"about": "log₁₀ of the passages a second of an atom at the upper landing, by Arrhenius's law with an assumed, and not calculated, attempt frequency of 10¹³ per second. It leaves out getting away on the far side, and the atom's leaving by easier ways.", "at_100_C": {"r²SCAN+rVV10": -13.7, "HSE06+rVV10": -22.5, "rev-vdW-DF2": -5.0, "RPBE": -10.2, "spread_in_decades": 17.6}, "at_400_C": {"r²SCAN+rVV10": -1.8, "HSE06+rVV10": -6.7, "rev-vdW-DF2": 3.0, "RPBE": 0.1, "spread_in_decades": 9.7}}, "landing_from_above": {"height_A": 3.0, "nearest_neighbours_A": {"O": [2.07], "Se": [2.83, 2.83], "W": [3.18]}, "guest_hirshfeld_moment_muB": 5.13, "guest_bader_charge_e": 0.67, "largest_move_of_a_sheet_atom_A": 0.07, "cell_moment_muB": {"r²SCAN+rVV10": 5.0, "HSE06+rVV10": 5.0, "rev-vdW-DF2": 5.0, "RPBE": 5.0}, "highest_filled_and_lowest_empty_level_from_the_upper_vacuum_eV": {"r²SCAN+rVV10": [-3.92, -3.7], "HSE06+rVV10": [-4.06, -3.57]}}, "landing_from_below": {"height_A": -3.44, "nearest_neighbours_A": {"Se": [2.63, 2.63, 2.66]}, "guest_hirshfeld_moment_muB": 5.25, "guest_bader_charge_e": 0.62, "largest_move_of_a_sheet_atom_A": 0.11, "cell_moment_muB": {"r²SCAN+rVV10": 5.0, "HSE06+rVV10": 5.0, "rev-vdW-DF2": 5.0, "RPBE": 5.0}, "highest_filled_and_lowest_empty_level_from_the_upper_vacuum_eV": {"r²SCAN+rVV10": [-3.89, -3.73], "HSE06+rVV10": [-4.05, -3.59]}}, "top_of_the_path": {"height_A": -0.05, "nearest_neighbours_A": {"O": [2.15], "W": [2.28, 2.28, 2.31], "Se": [2.48, 2.48, 2.51, 2.51, 2.56]}, "guest_hirshfeld_moment_muB": 2.43, "guest_bader_charge_e": 0.65, "largest_move_of_a_sheet_atom_A": 0.44, "cell_moment_muB": {"r²SCAN+rVV10": 3.0, "HSE06+rVV10": 3.0, "rev-vdW-DF2": 3.0, "RPBE": 3.0}, "highest_filled_and_lowest_empty_level_from_the_upper_vacuum_eV": {"r²SCAN+rVV10": [-4.53, -3.86], "HSE06+rVV10": [-4.8, -3.77]}, "energy_of_bending_the_sheet_alone_eV": 3.63}, "path": {"about": "From above to below, in r²SCAN+rVV10, without the finer mesh. Energies count from the landing from above, and the images' include the smearing's entropy.", "steps": [{"minimum_eV": 0.0, "height_A": 3.0, "nearest_neighbours_A": {"O": [2.07], "Se": [2.83, 2.83], "W": [3.18]}}, {"hop": "climbed", "top_eV": 0.26, "images_height_A": [3.0, 3.04, 3.06, 3.06, 3.05, 3.0, 2.88, 2.75, 2.64], "images_eV": [0.0, 0.01, 0.02, 0.02, 0.01, 0.0, 0.11, 0.26, 0.26], "images_cell_moment_muB": [5.0, 5.0, 5.0, 5.0, 5.0, 5.0, 5.0, 5.0, 5.0]}, {"minimum_eV": 0.26, "height_A": 2.64, "nearest_neighbours_A": {"O": [1.93], "Se": [2.73, 2.73], "W": [2.94]}}, {"hop": "climbed", "top_eV": 1.97, "images_height_A": [2.64, 2.11, 2.56, 2.66, 1.85, 0.54, -0.05, -0.73, -1.54], "images_eV": [0.26, 0.43, 0.27, 0.29, 0.82, 1.84, 1.97, 1.87, 1.36], "images_cell_moment_muB": [5.0, 5.0, 5.0, 5.0, 3.0, 3.0, 3.0, 3.0, 3.0], "its_dips_relaxed": [{"minimum_eV": 0.26, "height_A": 2.66, "nearest_neighbours_A": {"O": [1.94], "Se": [2.74, 2.74], "W": [2.95]}}]}, {"minimum_eV": 1.36, "height_A": -1.54, "nearest_neighbours_A": {"Se": [2.24, 2.24, 2.27], "W": [2.49, 2.49, 2.55]}}, {"hop": "climbed", "top_eV": 1.36, "images_height_A": [-1.54, -1.54, -1.55, -1.56, -1.56, -1.56, -1.55, -1.53, -1.51], "images_eV": [1.36, 1.36, 1.36, 1.33, 1.3, 1.26, 1.24, 1.22, 1.22], "images_cell_moment_muB": [3.0, 3.0, 3.0, 3.0, 3.0, 3.0, 3.0, 3.0, 3.0]}, {"minimum_eV": 1.22, "height_A": -1.51, "nearest_neighbours_A": {"Se": [2.22, 2.32, 2.35], "W": [2.39, 2.58, 2.73]}}, {"hop": "climbed", "top_eV": 1.31, "images_height_A": [-1.51, -1.69, -1.86, -2.08, -2.4, -2.6, -2.99, -3.44], "images_eV": [1.22, 1.27, 1.31, 1.28, 1.19, 1.06, 0.78, 0.61], "images_cell_moment_muB": [3.0, 3.0, 3.0, 3.0, 3.0, 3.0, 5.0, 5.0]}, {"minimum_eV": 0.61, "height_A": -3.44, "nearest_neighbours_A": {"Se": [2.63, 2.63, 2.66]}}], "crosses_this_far_from_the_axis_A": 1.9, "higher_paths_tops_eV": [2.48, 2.75]}, "structures": {"about": "Cartesian positions in Å, from r²SCAN+rVV10, of the guest and of 24 of the sheet's atoms about its way.", "cell": [[14.846, 8.572, 0.0], [-14.846, 8.572, 0.0], [0.0, 0.0, 17.0]], "empty": ["W 3.28 -1.89 -0.03", "W 1.55 0.89 -0.09", "Se 3.20 0.01 1.63", "Se 3.30 0.01 -1.69", "W -1.55 0.89 -0.09", "O 0.00 0.00 0.94", "Se 0.00 0.00 -1.90", "W -3.29 3.79 0.00", "Se -1.61 2.77 1.63", "Se -1.66 2.85 -1.69", "W 0.00 3.79 -0.03", "Se 1.61 2.77 1.63", "Se 1.66 2.85 -1.69", "Se 0.00 5.67 1.67", "Se 0.00 5.72 -1.66", "W 3.29 3.79 0.00", "W -3.28 -1.89 -0.03", "Se -1.59 -2.78 1.63", "Se -1.64 -2.86 -1.69", "W 0.00 -1.79 -0.09", "Se 1.59 -2.78 1.63", "Se 1.64 -2.86 -1.69", "Se -3.20 0.01 1.63", "Se -3.30 0.01 -1.69"], "landing_from_above": ["Mn 0.68 0.40 2.91", "W 3.27 -1.89 -0.01", "W 1.56 0.90 -0.10", "Se 3.19 -0.01 1.67", "Se 3.30 0.01 -1.69", "W -1.56 0.91 -0.09", "O -0.01 -0.01 1.01", "Se 0.00 0.00 -1.87", "W -3.29 3.78 0.00", "Se -1.61 2.76 1.65", "Se -1.66 2.85 -1.69", "W -0.01 3.78 -0.01", "Se 1.59 2.77 1.68", "Se 1.66 2.85 -1.69", "Se 0.00 5.68 1.67", "Se 0.00 5.71 -1.66", "W 3.31 3.77 -0.02", "W -3.28 -1.89 -0.03", "Se -1.60 -2.78 1.63", "Se -1.63 -2.86 -1.69", "W 0.00 -1.81 -0.09", "Se 1.59 -2.77 1.65", "Se 1.64 -2.86 -1.69", "Se -3.20 0.01 1.63", "Se -3.30 0.02 -1.69"], "landing_from_below": ["Mn 1.79 1.04 -3.56", "W 3.25 -1.92 -0.03", "W 1.55 0.90 -0.16", "Se 3.19 0.02 1.58", "Se 3.35 0.00 -1.72", "W -1.56 0.92 -0.11", "O 0.01 0.01 0.88", "Se -0.06 -0.04 -1.98", "W -3.29 3.79 0.01", "Se -1.61 2.76 1.63", "Se -1.69 2.86 -1.71", "W -0.04 3.77 -0.03", "Se 1.62 2.75 1.58", "Se 1.67 2.91 -1.72", "Se 0.00 5.66 1.66", "Se -0.01 5.72 -1.65", "W 3.32 3.80 -0.01", "W -3.28 -1.89 -0.03", "Se -1.58 -2.77 1.62", "Se -1.64 -2.87 -1.69", "W 0.02 -1.81 -0.10", "Se 1.59 -2.78 1.63", "Se 1.63 -2.89 -1.71", "Se -3.19 0.01 1.62", "Se -3.31 0.02 -1.69"], "top_of_the_path": ["Mn 0.00 1.88 -0.12", "W 3.36 -1.92 -0.03", "W 1.94 0.68 -0.11", "Se 3.38 -0.09 1.73", "Se 3.49 -0.10 -1.82", "W -1.94 0.68 -0.11", "O 0.00 -0.02 0.90", "Se 0.00 0.00 -1.87", "W -3.34 3.82 0.00", "Se -1.63 2.77 1.56", "Se -1.69 2.86 -1.66", "W 0.00 4.18 -0.02", "Se 1.63 2.77 1.56", "Se 1.69 2.86 -1.66", "Se 0.00 5.86 1.78", "Se 0.00 5.91 -1.76", "W 3.34 3.82 0.00", "W -3.36 -1.92 -0.03", "Se -1.61 -2.76 1.63", "Se -1.65 -2.85 -1.68", "W 0.00 -1.79 -0.08", "Se 1.61 -2.76 1.63", "Se 1.65 -2.85 -1.68", "Se -3.38 -0.09 1.73", "Se -3.49 -0.10 -1.82"]}, "run_times": ["relaxation with r²SCAN+rVV10 in our DFT code (3 atoms): 8 s on 8 vCPUs (AMD EPYC).", "starting structures, relaxed by the learned potential PET-MAD-S 1.6 (81 atoms): 41 s on 4 vCPUs (AMD EPYC).", "r²SCAN+rVV10 relaxations in our DFT code, with searches for lower electronic states, 25 runs (81 to 82 atoms): 166 to 1,339 s each on 16 vCPUs (AMD EPYC, AMD EPYC 9755, Intel Xeon).", "a search for resting places and paths, by the learned potential PET-MAD-S 1.6 (82 atoms): 1,963 s on 8 vCPUs (Intel Xeon).", "r²SCAN+rVV10 climbing elastic band in our DFT code, with a search for lower electronic states at its top, 12 runs (82 atoms): 2,051 to 8,963 s each on 16 vCPUs (AMD EPYC, Intel Xeon, Intel Xeon 6975P-C).", "single points in our DFT code, with searches for lower electronic states, by r²SCAN+rVV10, rev-vdW-DF2, RPBE, 6 runs (1 to 82 atoms): 77 to 2,609 s each on 16 vCPUs (AMD EPYC, AMD EPYC 9755, Intel Xeon).", "HSE06+rVV10 single point in our DFT code, started from r²SCAN+rVV10's, with searches for lower electronic states, 3 runs (82 atoms): 47 to 51 s each on one H100.", "single points in our DFT code, with searches for lower electronic states, by r²SCAN+rVV10 (81 atoms): 641 s on 16 vCPUs (Intel Xeon).", "HSE06+rVV10 single point in our DFT code, started from r²SCAN+rVV10's, with searches for lower electronic states, 2 runs (1 to 81 atoms): 23 to 51 s each on one H200.", "r²SCAN+rVV10 relaxation of the solid metal in our DFT code (2 atoms): 43 s on 8 vCPUs (AMD EPYC)."]}